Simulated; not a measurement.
{"material": "amorphous Ti₀.₉Ta₀.₁O₂.₀₅ on 4H-SiC", "family": "amorphous insulators on GaN and silicon carbide", "design": {"channel": "4H-SiC", "host": "Ti", "guest": "Ta", "share": 0.1, "nitrogen": 0}, "what": "one cell of amorphous Ti₀.₉Ta₀.₁O₂.₀₅", "formula": "Ta4Ti31O72", "method": "Quenched from the melt with the learned potential PET-MAD, which also gave the vibrations, and relaxed with its cell in r²SCAN (our DFT code). The gap with vibrations is from one snapshot, so its difference from the gap at rest is noisy. A gap is at Γ. It passes over one filled level for every 20 anions, and up to as many empty ones that are spread over fewer than ten atoms. Our DFT code is version 0.2.0, and VASP is version 6.6.1, in our patched build r10. PET-MAD gives forces in two ways, as the gradient of its energy and by a quicker direct prediction, which needn't agree with it. This cell was quenched with the gradient, and the glasses in the method's own check against measurements with the direct forces. The optical permittivity is from r²SCAN in VASP.", "check_against_measurements": {"summary": "Barriers for holes were compared with 18 photoemission values from three groups, mostly of simple oxides on GaN. A change of insulator within one group's values was 0.63 eV off, against 1.03 eV for predicting no change, but among the metal oxides alone it was hardly better than predicting no change. Barriers for electrons failed the same check (1.6 eV off, no better than no change), and oxynitrides, the interface's own dipole and the other properties are unchecked.", "properties": {"barrier for holes": {"bar": "missed, with an error in a change of 0.63 eV, where 0.5 was allowed and predicting no change gives 1.03", "least_change_taken_as_resolved": "0.65 eV"}}, "failed": {"barrier for electrons": "an error in a change of 1.63 eV, against a bar of 0.50 and 1.60 for predicting no change"}}, "known_limit": "Against 12 measured cases on GaN and SiC, ten of this method's conduction edges were within about 0.8 eV, as often high as low. MgO's was about 3 eV too low, and that of an oxide of Al and Ti 1.5 eV too high. So a change in the barrier for electrons between insulators was no better than predicting none.", "caveats": ["By our own rule, a cell is partly crystallised if its cations' strongest Bragg peak is over half a perfect crystal's. Glassy ones have 0.15 to 0.4 of it, and some lie between.", "The hybrid's gaps of these glasses can miss those of real films by about 2 eV either way. Silica's is 9.9 eV against a measured 8.9 (Afanas'ev and Stesmans, 2000), and MgO's barriers on GaN are 2.3 eV for holes and 0.1 for electrons, against a measured 1.2 and 2.8 (Supardan and colleagues, 2019)."], "quench_ps": 13.8, "partly_crystallised": false, "density_g_cm3": 3.77, "optical_permittivity_zz": 4.479, "gap_ev": {"r2scan": 3.276, "hse06": 4.467, "dielectric_dependent_pbe0": 4.978, "dielectric_dependent_pbe0_with_vibrations": 4.557}, "cations": {"Ta": {"anions_around": 5.5, "median_bond_angstrom": 1.931}, "Ti": {"anions_around": 5.097, "median_bond_angstrom": 1.902}}, "largest_force_left_ev_angstrom": 0.054, "structure_from_learned_potential": {"lattice_angstrom": [[11.499, 0.0, 0.0], [0.0, 11.499, 0.0], [0.0, 0.0, 11.499]], "sites_fractional": [["Ti", 0.6013, 0.9782, 0.2047], ["O", 0.1398, 0.8067, 0.6178], ["O", 0.7099, 0.0573, 0.1288], ["Ti", 0.6345, 0.419, 0.399], ["O", 0.2184, 0.3423, 0.786], ["O", 0.4264, 0.4469, 0.095], ["O", 0.6354, 0.8088, 0.5988], ["O", 0.8612, 0.2337, 0.6149], ["O", 0.0468, 0.9612, 0.0878], ["O", 0.2464, 0.0391, 0.7028], ["O", 0.9499, 0.7981, 0.4817], ["O", 0.1456, 0.7713, 0.2404], ["O", 0.3576, 0.8397, 0.7259], ["O", 0.788, 0.4506, 0.4112], ["Ti", 0.0719, 0.3712, 0.8758], ["Ta", 0.0265, 0.0771, 0.9707], ["Ti", 0.2034, 0.1709, 0.7891], ["O", 0.245, 0.6099, 0.7765], ["Ti", 0.9451, 0.4622, 0.3973], ["Ti", 0.6719, 0.9711, 0.6262], ["O", 0.4249, 0.6791, 0.6049], ["Ti", 0.5284, 0.3716, 0.9923], ["Ti", 0.743, 0.264, 0.7261], ["O", 0.8778, 0.7376, 0.2267], ["O", 0.9176, 0.608, 0.6], ["O", 0.9235, 0.4276, 0.9037], ["O", 0.7683, 0.8749, 0.8733], ["Ti", 0.4409, 0.3019, 0.7254], ["O", 0.0207, 0.5999, 0.3639], ["O", 0.0457, 0.9206, 0.3455], ["O", 0.2575, 0.5385, 0.1765], ["O", 0.8555, 0.083, 0.9405], ["Ti", 0.5094, 0.1395, 0.4415], ["Ti", 0.7216, 0.7293, 0.8947], ["O", 0.5658, 0.454, 0.2657], ["Ti", 0.2601, 0.3823, 0.1269], ["O", 0.3851, 0.7101, 0.1389], ["O", 0.7904, 0.2827, 0.1036], ["O", 0.4602, 0.3896, 0.8517], ["Ti", 0.7996, 0.4066, 0.0085], ["Ta", 0.9989, 0.211, 0.536], ["O", 0.5672, 0.7239, 0.8368], ["Ta", 0.8833, 0.5464, 0.7498], ["Ti", 0.3912, 0.9995, 0.7817], ["Ti", 0.3284, 0.1229, 0.2386], ["Ti", 0.0447, 0.2441, 0.2397], ["O", 0.4926, 0.0715, 0.2855], ["Ti", 0.8888, 0.6526, 0.0712], ["O", 0.3755, 0.1734, 0.8043], ["O", 0.5901, 0.2771, 0.6871], ["Ti", 0.8147, 0.7376, 0.5758], ["Ti", 0.3715, 0.8635, 0.0625], ["Ti", 0.4058, 0.5416, 0.5237], ["O", 0.1608, 0.3881, 0.006], ["Ti", 0.854, 0.9803, 0.7973], ["O", 0.5888, 0.2674, 0.4246], ["O", 0.9857, 0.1758, 0.3801], ["O", 0.5794, 0.6694, 0.2474], ["O", 0.7856, 0.4275, 0.713], ["O", 0.682, 0.8846, 0.3029], ["O", 0.8241, 0.8975, 0.647], ["O", 0.2328, 0.58, 0.5634], ["O", 0.0061, 0.9746, 0.8327], ["O", 0.8677, 0.6369, 0.9029], ["O", 0.5403, 0.9547, 0.7273], ["O", 0.1605, 0.2116, 0.5994], ["O", 0.0211, 0.3759, 0.5063], ["O", 0.0521, 0.4835, 0.7445], ["O", 0.7408, 0.0856, 0.7302], ["Ti", 0.1373, 0.9454, 0.2156], ["O", 0.654, 0.4656, 0.9834], ["O", 0.2349, 0.7923, 0.0118], ["O", 0.425, 0.1304, 0.5856], ["O", 0.0069, 0.041, 0.5784], ["O", 0.0145, 0.1968, 0.089], ["O", 0.7368, 0.7234, 0.0518], ["O", 0.1784, 0.3283, 0.2482], ["O", 0.7551, 0.2749, 0.8811], ["O", 0.0409, 0.22, 0.8383], ["O", 0.1888, 0.0978, 0.928], ["O", 0.5742, 0.2231, 0.0111], ["O", 0.7494, 0.6958, 0.4351], ["O", 0.3813, 0.5653, 0.3672], ["O", 0.049, 0.6468, 0.0666], ["O", 0.2208, 0.9772, 0.4757], ["Ti", 0.7154, 0.7359, 0.2869], ["Ti", 0.2714, 0.108, 0.5384], ["O", 0.7662, 0.6724, 0.727], ["O", 0.3901, 0.9535, 0.9257], ["O", 0.3457, 0.2328, 0.1353], ["O", 0.5271, 0.8924, 0.1032], ["Ti", 0.5169, 0.7829, 0.7033], ["O", 0.5552, 0.4989, 0.5106], ["Ti", 0.1947, 0.6805, 0.116], ["Ti", 0.9989, 0.7485, 0.3314], ["Ti", 0.7284, 0.1682, 0.0188], ["Ta", 0.4453, 0.5731, 0.2177], ["O", 0.3052, 0.9593, 0.1762], ["O", 0.8462, 0.5141, 0.1175], ["O", 0.9612, 0.3746, 0.2694], ["O", 0.3626, 0.4116, 0.625], ["Ti", 0.2104, 0.4842, 0.6912], ["O", 0.3391, 0.1734, 0.3957], ["O", 0.6266, 0.0411, 0.4965], ["Ti", 0.2613, 0.722, 0.6614], ["Ti", 0.0708, 0.916, 0.5166], ["O", 0.1642, 0.1015, 0.2496]]}, "structure_after_r2scan": {"lattice_angstrom": [[11.651, -0.005, 0.006], [-0.005, 11.726, -0.124], [0.006, -0.124, 10.833]], "sites_fractional": [["Ti", 0.6007, 0.9695, 0.1867], ["O", 0.1465, 0.8149, 0.6147], ["O", 0.7283, 0.0357, 0.1361], ["Ti", 0.6363, 0.3858, 0.3893], ["O", 0.2215, 0.3534, 0.7801], ["O", 0.4237, 0.4565, 0.1354], ["O", 0.6408, 0.8055, 0.592], ["O", 0.8392, 0.2267, 0.5992], ["O", 0.07, 0.9623, 0.1046], ["O", 0.2414, 0.0387, 0.686], ["O", 0.9511, 0.791, 0.4898], ["O", 0.1479, 0.7869, 0.2497], ["O", 0.3641, 0.85, 0.7164], ["O", 0.7827, 0.4347, 0.4093], ["Ti", 0.0642, 0.3715, 0.8614], ["Ta", 0.0319, 0.0661, 0.9853], ["Ti", 0.2012, 0.1854, 0.7572], ["O", 0.2485, 0.6323, 0.791], ["Ti", 0.9356, 0.4707, 0.4189], ["Ti", 0.6794, 0.9669, 0.625], ["O", 0.4307, 0.6829, 0.6033], ["Ti", 0.5375, 0.3429, 0.0704], ["Ti", 0.7337, 0.2573, 0.7303], ["O", 0.8746, 0.7451, 0.2219], ["O", 0.904, 0.5872, 0.5797], ["O", 0.9191, 0.4225, 0.9021], ["O", 0.7763, 0.8673, 0.8869], ["Ti", 0.4359, 0.3279, 0.7682], ["O", 0.0104, 0.6019, 0.3562], ["O", 0.0175, 0.9306, 0.3489], ["O", 0.2511, 0.5645, 0.134], ["O", 0.8678, 0.0791, 0.9473], ["Ti", 0.5202, 0.1227, 0.4395], ["Ti", 0.721, 0.7274, 0.896], ["O", 0.5906, 0.3551, 0.2363], ["Ti", 0.2632, 0.3954, 0.1167], ["O", 0.3752, 0.7471, 0.1519], ["O", 0.798, 0.2735, 0.1252], ["O", 0.4438, 0.3726, 0.9203], ["Ti", 0.7994, 0.3936, 0.0229], ["Ta", 0.9939, 0.2188, 0.5609], ["O", 0.5701, 0.7267, 0.8387], ["Ta", 0.8782, 0.5358, 0.7456], ["Ti", 0.3923, 0.0114, 0.7552], ["Ti", 0.3398, 0.1366, 0.2266], ["Ti", 0.0574, 0.2572, 0.2499], ["O", 0.5029, 0.075, 0.2699], ["Ti", 0.8903, 0.6453, 0.0759], ["O", 0.3675, 0.1845, 0.7728], ["O", 0.5796, 0.2821, 0.7217], ["Ti", 0.8097, 0.7304, 0.5649], ["Ti", 0.3656, 0.8888, 0.046], ["Ti", 0.4102, 0.5458, 0.5246], ["O", 0.1484, 0.3825, 0.0034], ["Ti", 0.8598, 0.9724, 0.8029], ["O", 0.5928, 0.2538, 0.4654], ["O", 0.0021, 0.1856, 0.3915], ["O", 0.5758, 0.6247, 0.2375], ["O", 0.7784, 0.4197, 0.7141], ["O", 0.644, 0.8528, 0.2853], ["O", 0.8256, 0.8915, 0.647], ["O", 0.2334, 0.5864, 0.5672], ["O", 0.009, 0.9595, 0.8413], ["O", 0.8593, 0.6295, 0.9042], ["O", 0.549, 0.9539, 0.7307], ["O", 0.1769, 0.2099, 0.5766], ["O", 0.0077, 0.3802, 0.5326], ["O", 0.0545, 0.4999, 0.7527], ["O", 0.7438, 0.0788, 0.737], ["Ti", 0.1441, 0.9623, 0.2572], ["O", 0.6521, 0.435, 0.0086], ["O", 0.2412, 0.8042, 0.9866], ["O", 0.4253, 0.0624, 0.5657], ["O", 0.0054, 0.0457, 0.5934], ["O", 0.0144, 0.1944, 0.0986], ["O", 0.7271, 0.7082, 0.0664], ["O", 0.1941, 0.3474, 0.2489], ["O", 0.7669, 0.264, 0.8918], ["O", 0.0347, 0.2434, 0.7575], ["O", 0.1619, 0.1323, 0.9107], ["O", 0.5866, 0.1974, 0.0298], ["O", 0.7512, 0.6865, 0.4171], ["O", 0.3597, 0.5869, 0.3679], ["O", 0.0447, 0.666, 0.0611], ["O", 0.2042, 0.9724, 0.4404], ["Ti", 0.7038, 0.7178, 0.2572], ["Ti", 0.2733, 0.094, 0.5167], ["O", 0.7666, 0.6655, 0.722], ["O", 0.3718, 0.9898, 0.914], ["O", 0.3622, 0.2487, 0.1218], ["O", 0.5256, 0.9027, 0.0637], ["Ti", 0.5212, 0.7905, 0.7004], ["O", 0.5435, 0.4891, 0.4735], ["Ti", 0.1895, 0.7072, 0.1017], ["Ti", 0.9989, 0.7478, 0.3263], ["Ti", 0.7393, 0.1589, 0.0336], ["Ta", 0.4168, 0.6046, 0.2119], ["O", 0.3104, 0.9762, 0.1749], ["O", 0.8524, 0.5107, 0.1295], ["O", 0.9752, 0.3819, 0.2846], ["O", 0.378, 0.4448, 0.6566], ["Ti", 0.2181, 0.5032, 0.7053], ["O", 0.3572, 0.1785, 0.3948], ["O", 0.6423, 0.03, 0.483], ["Ti", 0.2651, 0.7314, 0.661], ["Ti", 0.058, 0.9192, 0.5233], ["O", 0.1798, 0.1211, 0.2539]]}, "run_times": ["r²SCAN and HSE06 on the channel's crystal in our DFT code (8 atoms): 8 s on 16 vCPUs (Intel Xeon).", "melt and quench of the insulator on the channel with PET-MAD, 10 runs (287 atoms): 739 to 6,506 s each on 16 vCPUs (AMD EPYC, Intel Xeon).", "r²SCAN relaxation of the stack in our DFT code, 10 runs (383 atoms): 251 to 611 s each on 16 vCPUs (Intel Xeon).", "melt, quench and vibrations of the glass with PET-MAD, on its energy's gradient, 6 runs (107 atoms): 3,656 to 4,447 s each on 4 vCPUs (AMD EPYC).", "r²SCAN relaxation of the glass in our DFT code, 6 runs (107 atoms): 217 to 1,549 s each on 16 vCPUs (AMD EPYC, Intel Xeon).", "levels of the glass in our DFT code, once with HSE06 and twice with dielectric-dependent PBE0, 6 runs (107 atoms): 373 to 1,463 s each on 16 vCPUs (AMD EPYC, Intel Xeon)."]}